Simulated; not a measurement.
{"formula": "NaCuCl3", "space_group": "P-1", "property": "Bader charges", "method": {"name": "r²SCAN+U+rVV10 (U = 3 eV on Cu), with Bader's analysis of the density", "program": "our DFT code", "known_error": "In our tests on over 100 crystals, our DFT code's and VASP's mean charges of an element differed by 0.01 e in the median, and by about 0.3 e at most, in perchlorates, where our DFT code's match a calculation with all the electrons."}, "notes": ["Sites are numbered by element in the order of the structure's list, and are given only where an element's atoms differ by 0.05 e or more.", "A Bader charge is not an oxidation state: in a salt it's usually smaller, and in an alloy it also counts how the atoms share the space.", "Our own script averages the atoms' charges, and gives any maximum of the density on a bond between two like atoms of a non-metal or metalloid to those atoms.", "The remaining notes are on the crystal's structure and ground state.", "In our tests on five chlorides and bromides, the gap in r²SCAN with a U was up to 1.5 eV too narrow.", "r²SCAN+U+rVV10 can choose the wrong magnetic order, or give one to a crystal that really has none."], "caution": "The crystal's structure or ground state is in some doubt; see the notes after the results.", "structure": {"cell": {"a": 3.889, "b": 6.847, "c": 8.965, "alpha": 101.86, "beta": 103.41, "gamma": 97.37}, "sites": [["Na", "2i", 0.2658, 0.2834, 0.0569], ["Cu", "2i", 0.0846, 0.8611, 0.3407], ["Cl", "2i", 0.1017, 0.4676, 0.7972], ["Cl", "2i", 0.228, 0.1936, 0.4792], ["Cl", "2i", 0.3724, 0.9386, 0.1574]], "relaxed_in": "r²SCAN+U+rVV10 (U = 3 eV on Cu)", "starting_structure": "a calculated one from the Alexandria database"}, "values": {"mean_charges_e": {"Na": 0.88, "Cu": 1.01, "Cl": -0.63}, "charges_of_unlike_sites_e": {"Cl1": -0.7, "Cl2": -0.51, "Cl3": -0.69}, "mean_basin_volumes_Å3": {"Na": 9.2, "Cu": 11.3, "Cl": 30.1}}, "ground_state": {"method": "r²SCAN+U+rVV10", "program": "our DFT code", "energy_above_hull_meV_per_atom": 36, "magnetic_order": "antiferromagnetic"}, "notes_on_the_results": {"notes": ["The remaining notes are on the crystal's structure and ground state.", "The crystal's relaxation moved far from the starting structure.", "Another structure of this formula, one built by analogy with a form of KCuCl₃, in space group P2_1/c, lies 8 meV per atom below the crystal."]}, "run_times": {"this_property": ["Our DFT code, r²SCAN+U+rVV10 single point with Bader charges (20 atoms, 108 k-points, spin-polarised): 65 s on 16 vCPUs (Intel Xeon)."]}}